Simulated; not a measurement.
{"step": "Ni(cyclo[CCHCHCHCH])(CH2CHCH2)* → Ni(CH2CHCH2)* + cyclo[CCHCHCHCH]*", "face": "δ-Ni₂Si(100)", "about": "Part of a network of reactions for the thermal atomic layer deposition of Ni2Si on itself. The slab was cut from the crystal at rev-vdW-DF2's lattice (a = 5.016, b = 3.715, c = 7.040 Å), and is 6.9 Å thick, with its lowest 44% of atoms held and Ni outermost. In rev-vdW-DF2 it had the lowest surface energy, by only 1 to 3%, of 57 endings of 9 low-index faces that aren't polar, each in its smallest cell, at chemical potentials midway between those of the film's equilibria with its two neighbouring solids. In rev-vdW-DF2's tests of this slab with Cl, CO and an adatom, a finer k-mesh than the energies' moved an energy of adsorption by up to 0.007 eV (0.5%), a wider cell (where the site was the same) by 0.009 eV (0.7%), and more held layers by 0.07 eV (5.0%), where the percentages are of those energies' mean size. The film is taken to be this form of the crystal, though it may grow in another, or be amorphous.", "method": "Plane-wave PAW DFT in our DFT code. rev-vdW-DF2 made the structures and vibrations, from starts that learned potentials proposed, and r²SCAN+rVV10, optB88-vdW and RPBE are single points on those structures. optB88-vdW is close kin to rev-vdW-DF2, so their agreement shows little, and RPBE has no dispersion, so it binds large fragments too weakly. A star marks what is adsorbed. Each fragment is alone in its cell on a clean face, where a film that grows is crowded and rough. Energies are electronic, with no zero-point energy unless they say so. The slab is Ni48Si24, with its lowest 32 atoms held, in a cell of 1.05 nm² by 22.5 Å, with a dipole correction. Its k-mesh is 2×2 shifted for structures and 3×3 for energies, which are extrapolated from a Gaussian smearing of 0.2 eV. Each energy had a search for lower electronic states. rev-vdW-DF2's also tested for a magnet, and the other methods have spin only where it found one. Wavenumbers are with the slab held still, so by the reduced mass the stretch of a bond to one of its atoms is too low, by up to about half where that atom is much the lighter. Reactants and products are each at their lowest found, and apart, from runs that aren't among those timed here. Atoms count as bonded within 1.22 times the sum of their covalent radii plus 0.1 Å, and hollows of different stacking aren't told apart.", "search": "The learned potential PET-MAD began 32 scans, and refined the lowest, which it also tried at 24 other places. Another learned potential climbed from 32 copies of the lowest tops. DFT tried 2 of the lowest paths, and a lower one may exist. Moves between sites and conformers are taken to be faster than the step. One calculator jumped between all these structures, which is the likely cause of any warning on its trajectory's energy.", "known_errors": ["Against 15 barriers of small molecules on Ru, Rh, Ir and NiAl, derived from measurements (three are those of functionals that match molecular beams, one of them RPBE), the mean absolute error was 0.41 eV (46% of the mean size) in rev-vdW-DF2, 0.50 (55%) in r²SCAN+rVV10, 0.35 (39%) in optB88-vdW and 0.16 (18%) in RPBE. On average rev-vdW-DF2 put the 7 from the gas 0.56 eV (77%) too low, the 5 splittings on the surface 0.29 eV (31%) too low and the 3 recombinations 0.28 eV (22%) too high. In rev-vdW-DF2, 29 differences between them of over 0.2 eV (0.87 on average) were 58% off, and 86% had the right sign. So rev-vdW-DF2 missed our pass mark (0.2 eV and 25%, with differences under 50% off and 85% right in sign). RPBE met it. Trends between faces are barely tested. No measured case had a halogen, a precursor or a large ligand, or was on Mo or a silicide.", "In all 26 whole reactions that were checked against tabulated enthalpies (of metal halides, carbonyls and RuO₄), all four methods put the way from the gaseous precursor to the film too far uphill, by a mean 1.6 to 1.9 eV a molecule (47% to 57% of the mean size). Their spread doesn't show this error, and how it's shared among the steps is unknown.", "A random 162 steps were searched again on PET-MAD alone, about three times as hard and from another seed. In rev-vdW-DF2 its top was over 0.1 eV lower (about 14% of a typical barrier) in 24, and that much higher in 11. Only 10 of the lower ones were converged saddles that lead to the products, and those were at most 0.5 eV lower.", "As a test of the program alone, VASP made r²SCAN+rVV10 single points on the same structures for 1099 steps of smaller fragments without spin. Its barriers differed from our DFT code's by a mean 0.004 eV (0.6% of their mean size), and by at most 0.03."], "outcome": "The top is a saddle that was converged on DFT's forces, with a negative curvature along its mode. DFT relaxations from its two sides gave the structures before and after it. Those could stop at 0.05 eV/Å, so either may be a shelf and no true minimum.", "top_above_the_reactants_eV": {"rev-vdW-DF2": 0.54, "r²SCAN+rVV10": 0.51, "optB88-vdW": 0.55, "RPBE": 0.49, "range": "0.06 eV, 11% of their mean size (0.04 eV without RPBE)"}, "reaction_energy_eV": {"rev-vdW-DF2": 0.39, "r²SCAN+rVV10": 0.27, "optB88-vdW": 0.44, "RPBE": 0.3, "range": "0.17 eV, 49% of their mean size (0.17 eV without RPBE)", "signs": "agree"}, "rates": {"about": "By transition-state theory, at kT/h over the highest in free energy of the top and the two sides, with no tunnelling, diffusion or count of equivalent paths. Where two fragments meet, a constant is per site, and is to be multiplied by both coverages. The adsorbate's atoms vibrate harmonically on a rigid slab, with imaginary modes and those under 50 cm⁻¹ raised to that, which understates the entropy of what is loosely bound.", "°C": [200, 300, 400], "forward": {"rev-vdW-DF2_zero_point_change_to_the_top_eV": -0.04, "rev-vdW-DF2_prefactor_over_the_top_at_300_°C_per_s": "5.7e+12", "log10_rate_constant_per_s": {"rev-vdW-DF2": [7.5, 8.4, 9.1], "r²SCAN+rVV10": [7.8, 8.7, 9.3], "optB88-vdW": [7.3, 8.3, 9.0], "RPBE": [7.9, 8.8, 9.4], "range": [0.6, 0.5, 0.4], "range_without_RPBE": [0.5, 0.4, 0.3]}}, "backward": {"rev-vdW-DF2_zero_point_change_to_the_top_eV": -0.08, "rev-vdW-DF2_prefactor_over_the_top_at_300_°C_per_s": "7.3e+12", "log10_rate_constant_per_s": {"rev-vdW-DF2": [12.1, 12.3, 12.4], "r²SCAN+rVV10": [11.1, 11.5, 11.7], "optB88-vdW": [12.5, 12.6, 12.7], "RPBE": [11.6, 11.8, 12.0], "range": [1.4, 1.1, 1.0], "range_without_RPBE": [1.4, 1.1, 1.0]}}}, "in_rev-vdW-DF2": {"apart": {"Ni(cyclo[CCHCHCHCH])(CH2CHCH2)*": "Ni to 4 Ni and 2 Si; C to 1 Ni (×5); C to 2 Ni (×2)", "Ni(CH2CHCH2)*": "Ni to 3 Ni and 2 Si; C to 1 Ni (×3)", "cyclo[CCHCHCHCH]*": "C to 2 Ni; C to 1 Ni (×4)"}, "along_the_path": {"before": {"eV_against_the_top_on_the_structures_mesh": -0.53, "parting_Ni1–C10_Å": 1.89, "bonded": "Ni to 4 Ni and 2 Si; C to 1 Ni (×5); C to 2 Ni (×2)"}, "top": {"eV_against_the_top_on_the_structures_mesh": 0.0, "parting_Ni1–C10_Å": 2.52, "bonded": "Ni to 3 Ni and 2 Si; C to 1 Ni (×4); C to 2 Ni and 1 Si; C to 2 Ni"}, "after": {"eV_against_the_top_on_the_structures_mesh": -0.03, "parting_Ni1–C10_Å": 3.08, "bonded": "Ni to 3 Ni and 2 Si; C to 1 Ni (×4); C to 2 Ni and 1 Si; C to 2 Ni"}}, "at_the_top": {"bonds_to_the_slab_Å": {"Ni1–Si(s)": [2.26, 2.38], "Ni1–Ni(s)": [2.52, 2.54, 2.57], "C2–Ni(s)": [2.04], "C5–Ni(s)": [2.19], "C10–Ni(s)": [1.94, 2.35], "C10–Si(s)": [2.41], "C11–Ni(s)": [2.15, 2.21], "C13–Ni(s)": [2.11], "C17–Ni(s)": [2.1]}, "own_bonds_Å": {"C2–C5": 1.4, "Ni1–C7": 2.0, "C5–C7": 1.46, "C10–C11": 1.51, "C11–C13": 1.46, "C13–C15": 1.42, "C10–C17": 1.46, "C15–C17": 1.42}, "bader_charge_e": -0.86, "bader_charges_e": {"Ni1": 0.12, "C2": -0.14, "C5": -0.08, "C7": -0.16, "C10": -0.35, "C11": -0.26, "C13": -0.13, "C15": -0.04, "C17": -0.14}, "work_function_eV": {"clean": 4.95, "with_it": 4.21}, "d_band_centre_of_the_bonded_atoms_when_clean_eV": -1.55, "largest_move_of_a_slab_atom_Å": 0.5, "wavenumbers_cm-1": "62i 76 97 98 116 151 167 176 194 227 278 310 340 359 409 490 545 559 608 681 703 713 748 782 798 836 842 903 919 923 943 965 978 1031 1046 1068 1152 1169 1216 1260 1350 1354 1359 1410 1464 2646 2938 3010 3022 3031 3067 3070 3103 3112", "structure_Å": "Ni1 0.00 0.00 0.52; C2 3.43 1.21 2.13; H3 4.45 0.92 2.38; H4 3.17 2.25 2.35; C5 2.42 0.24 2.09; H6 2.73 -0.81 2.17; C7 0.98 0.49 2.19; H8 0.74 1.54 2.44; H9 0.47 -0.22 2.85; C10 -1.23 -2.11 1.11; C11 -2.45 -1.22 1.21; H12 -2.29 -0.12 1.40; C13 -3.45 -1.90 2.02; H14 -4.26 -1.41 2.55; C15 -2.88 -3.14 2.44; H16 -3.37 -3.86 3.09; C17 -1.55 -3.25 1.96; H18 -0.82 -3.98 2.33; Ni(s) -0.58 -0.42 -1.92; Ni(s) 1.14 1.36 -1.34; Si(s) -1.06 1.80 -0.62; Si(s) 1.71 -0.83 -0.70; Ni(s) 0.02 -2.37 -0.34; Ni(s) 3.19 0.85 0.14; Si(s) -2.13 -2.08 -1.12; Ni(s) -1.73 -4.17 0.08; Ni(s) -2.62 0.09 -0.48; Ni(s) -4.25 -1.79 0.07"}}, "doubts": ["Some of these results are doubtful; see the notes after them."], "notes_on_the_results": {"doubts": ["Ni(cyclo[CCHCHCHCH])(CH2CHCH2)* has a ring that lies on the slab, and holds its Ni by only one carbon, so it's well on the way to splitting."]}, "run_times": ["a search for a fragment's poses with the learned potential PET-MAD (90 atoms): 893 s on 16 vCPUs (AMD EPYC).", "a search for a step's saddles with the learned potential PET-MAD (90 atoms): 1,051 s on 16 vCPUs (AMD EPYC).", "rev-vdW-DF2 search for a saddle and its ends in our DFT code, with the learned potential PET-MAD choosing the steps (90 atoms): 685 s on 16 vCPUs (Intel Xeon).", "rev-vdW-DF2 relaxation of a slab in our DFT code (72 atoms): 23 s on 16 vCPUs (AMD EPYC).", "rev-vdW-DF2 single point on a slab in our DFT code, with a search for lower electronic states, 3 runs (72 to 90 atoms): 21 to 244 s each on 16 vCPUs (AMD EPYC).", "r²SCAN+rVV10 single point on a slab in our DFT code, with a search for lower electronic states, 2 runs (72 to 90 atoms): 89 to 125 s each on 16 vCPUs (AMD EPYC).", "optB88-vdW single point on a slab in our DFT code, with a search for lower electronic states, 2 runs (72 to 90 atoms): 32 to 58 s each on 16 vCPUs (AMD EPYC).", "RPBE single point on a slab in our DFT code, with a search for lower electronic states, 2 runs (72 to 90 atoms): 26 to 43 s each on 16 vCPUs (AMD EPYC).", "searches for saddles and their ends with a learned potential, and not DFT (90 atoms): 32 s on one shared H100.", "rev-vdW-DF2 force constants of an adsorbate by finite differences in our DFT code, 3 runs (90 atoms): 386 to 1,368 s each on 16 vCPUs (AMD EPYC, Intel Xeon)."]}